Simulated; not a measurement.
{"formula": "TlSbS2", "space_group": "P-1", "property": "relaxed structure and ground state", "method": {"name": "vdW-DF3-opt2", "program": "VASP 6.6.1", "in_general": "The crystal is relaxed with density functional theory in VASP, a plane-wave PAW code, using vdW-DF3-opt2, a nonlocal van der Waals functional, with spin. DFT starts from a learned potential's guess (PET-MAD or PET-OMat) where that lies near the starting structure, and from the starting structure too where the guess goes far. A few collinear magnetic orders are tried wherever a moment survives, and the relaxation keeps the starting symmetry unless such an order lowers it. All this is at 0 K, for perfectly ordered crystals, without zero-point energy, spin–orbit coupling or a Hubbard U. VASP gives the energies, forces and stresses, and our own optimiser moves the atoms and the cell, with the stress corrected for the finite cutoff.", "caveats": ["Spin–orbit coupling, which is left out, may narrow this gap. In our tests on 202 insulators with thallium, pooled over methods from PBE and r²SCAN to hybrids and G₀W₀, it took 0.15 eV off the gap in the median, and up to 1.0."]}, "structure": {"cell": {"a": 6.115, "b": 6.418, "c": 11.808, "alpha": 103.01, "beta": 97.18, "gamma": 105.39}, "sites": [["Tl", "2i", 0.0665, 0.3023, 0.1674], ["Tl", "2i", 0.3931, 0.7175, 0.5786], ["Sb", "2i", 0.111, 0.2228, 0.6617], ["Sb", "2i", 0.4449, 0.784, 0.0876], ["S", "2i", 0.0841, 0.181, 0.4053], ["S", "2i", 0.1472, 0.2305, 0.8872], ["S", "2i", 0.4803, 0.8064, 0.8593], ["S", "2i", 0.4782, 0.7789, 0.3236]], "relaxed_in": "vdW-DF3-opt2", "starting_structure": "a measured one from the Crystallography Open Database", "before_relaxation": {"space_group": "P-1", "cell": {"a": 6.123, "b": 6.293, "c": 11.838, "alpha": 101.34, "beta": 98.39, "gamma": 103.21}, "sites": [["Tl", "2i", 0.0616, 0.3084, 0.1619], ["Tl", "2i", 0.3944, 0.7154, 0.582], ["Sb", "2i", 0.0961, 0.2163, 0.6583], ["Sb", "2i", 0.4641, 0.7844, 0.093], ["S", "2i", 0.088, 0.18, 0.4044], ["S", "2i", 0.132, 0.221, 0.8806], ["S", "2i", 0.485, 0.811, 0.8603], ["S", "2i", 0.499, 0.778, 0.3231]]}}, "values": {"volume_Å3_per_atom": 26.67, "density_g_per_cm3": 6.07, "formation_energy_eV_per_atom": -0.376, "band_gap_eV": 1.08, "least_direct_gap_eV": 1.11, "magnetic_order": "none"}, "measured": ["Measured at an unlisted temperature: a = 6.123 Å, b = 6.293 Å, c = 11.838 Å, α = 101.34°, β = 98.39° and γ = 103.21° (Rey et al., Acta Crystallographica C, 1983; COD 9007704). The relaxed volume is 0.1% larger. In the measured cell, the relaxed fractional coordinates put every atom within 0.13 Å of its measured place."], "notes_on_the_results": {"notes": ["Relaxed TlSbS₂: space group P-1, 16 atoms in the primitive cell, 26.67 Å³ per atom, 6.07 g/cm³", "Neighbours: Tl1 has 7 S at 3.07 to 3.72 Å and 2 Sb at 3.72 and 3.75 Å. Tl2 has 6 S at 3.02 to 3.47 Å, 1 Sb at 3.60 Å and 1 Tl at 3.63 Å [1 more S at 3.86 Å]. Sb1 has 4 S (3 at 2.44 to 2.63 and 1 at 2.96 Å) and 1 Tl at 3.60 Å [SbS₄, with angles of 84 to 175°]. Sb2 has 4 S at 2.46 to 2.78 Å and 1 Tl at 3.72 Å [SbS₄, all to one side, with angles of 85 to 172°]. S1 has 2 Sb at 2.44 and 2.96 Å and 4 Tl at 3.06 to 3.47 Å. S2 has 2 Sb at 2.50 and 2.63 Å (95° apart) and 2 Tl at 3.20 and 3.35 Å. S3 has 2 Sb at 2.46 and 2.76 Å (93° apart) and 3 Tl (1 at 3.07, 1 at 3.18 and 1 at 3.19 Å). S4 has 2 Sb at 2.50 and 2.78 Å and 3 Tl (1 at 3.02, 1 at 3.21 and 1 at 3.36 Å). The shortest Sb–Sb distance is 3.77 Å.", "DFT ends in this structure both from the starting structure and from a learned potential's guess.", "Formation energy: −0.376 eV per atom, from hcp Tl (space group P6_3/mmc), rhombohedral Sb (space group R-3m) and orthorhombic S₈ (space group Fddd).", "Magnetism: no moments survive from a start with parallel spins.", "Band gap (vdW-DF3-opt2): 1.08 eV, indirect, from a point near k = (−0.44, 0.09, 0.12) to the zone-boundary point k = (0.5, 0, 0). At their nearest, the two edges' k-points lie 0.16 Å⁻¹ apart. The least direct gap is 1.11 eV, at a point near k = (−0.47, 0.04, 0.06). Spin–orbit coupling, which is left out, may narrow this gap. In our tests on 202 insulators with thallium, pooled over methods from PBE and r²SCAN to hybrids and G₀W₀, it took 0.15 eV off the gap in the median, and up to 1.0. Here k is in the reciprocal axes of the conventional cell."]}, "run_times": {"this_calculation": ["VASP, vdW-DF3-opt2 single point, 2 runs (16 atoms, 18 k-points, spin-polarised, light settings): 2.8 to 3.2 min each on 32 vCPUs.", "The learned potential PET-OMat, finite-difference Hessian to precondition DFT's relaxation, 4 runs (16 atoms): 11 to 13 s each on 4 vCPUs (AMD EPYC), summing to 48 s.", "VASP, vdW-DF3-opt2 relaxation, 4 runs (16 atoms): from 3.7 min (8 k-points, 5 steps) to 10 min (18 k-points, 9 steps) on 32 vCPUs, summing to 29 min.", "VASP, vdW-DF3-opt2 single point with band energies (16 atoms, 24 k-points, bands at 197 k-points): 15 min on 32 vCPUs (AMD EPYC).", "Together these used 27 vCPU-hours."]}}